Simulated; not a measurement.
{"formula": "PbCl2", "space_group": "Pnma", "property": "refractive index and optical absorption", "method": {"name": "r²SCAN+rVV10 by independent particles, moved to HSE06's gap, without excitons, local fields, phonons or spin–orbit coupling", "program": "dft", "known_error": "In our tests on 54 crystals with direct gaps over 1.2 eV, it missed the refractive index measured below the gap by 3% on average, while Abbe numbers were about a quarter too high, and absorption near the edge was often only half the measured."}, "notes": ["If p, d or f levels of Pb form a band edge, spin–orbit coupling mixes them, which can shrink the spread between polarisations.", "The onsets share the error of HSE06's gap. In our tests on ten halides of Tl or Pb, HSE06 without spin–orbit coupling missed the measured gap by 0.3 eV on average, either way.", "In our tests on five halides of Tl or Pb, HSE06's gap with the coupling was 0.4 to 1.0 eV narrower than the measured one.", "The remaining notes are on the crystal's structure and ground state.", "Without spin–orbit coupling, the gap in r²SCAN+rVV10 of a halide of Tl or Pb is typically about 10% too narrow.", "With spin–orbit coupling a gap in r²SCAN+rVV10 is usually too narrow, so it needn't be nearer the real one than the gap without."], "caution": "Some of these results are doubtful; see the notes after them.", "structure": {"cell": {"a": 7.715, "b": 4.138, "c": 9.826}, "sites": [["Pb", "4c", 0.1866, 0.25, 0.1578], ["Cl", "4c", 0.001, 0.25, 0.6883], ["Cl", "4c", 0.3331, 0.25, 0.4469]], "relaxed_in": "r²SCAN+rVV10", "starting_structure": "a calculated one from the Materials Project"}, "values": {"refractive_index_at_long_wavelengths": 2.2, "electronic_permittivity": 4.84, "refractive_index_at_589_nm": 2.29, "refractive_index_at_589_nm_by_polarisation": {"along a": 2.26, "along b": 2.33, "along c": 2.26}, "birefringence_at_long_wavelengths": 0.057, "birefringence_at_589_nm": 0.065, "abbe_number": 20, "onset_of_direct_absorption_at_1_per_μm_eV": 4.22, "onset_above_band_gap_eV": 0.25, "onset_of_direct_absorption_at_10_per_μm_eV": 4.68, "direct_absorption_at_589_nm_per_μm": 0, "efficiency_of_an_ideal_solar_cell_0.5_μm_thick_by_direct_absorption_percent": 0.0}, "measured": ["Measured: electronic permittivity 4.5 (square of refractive index).", "Measured: refractive index 2.199 (298 K).", "Measured: refractive index 2.22 (at 589 nm).", "Measured: refractive index 2.217 (293 K).", "Measured: refractive index 2.217 (cotunnite, at 589 nm).", "Measured: refractive index 2.2 (cotunnite, at 589 nm).", "Measured: refractive index 2.199 (cotunnite, at 589 nm)."], "ground_state": {"method": "r²SCAN+rVV10", "program": "dft", "energy_above_hull_meV_per_atom": 16, "magnetic_order": "none"}, "notes_on_the_results": {"notes": ["Every transition is moved up by 0.53 eV, which makes the least direct gap 4.13 eV, as in HSE06. The band gap in HSE06 is 3.97 eV, and without phonons nothing is absorbed between the two.", "The transition across r²SCAN+rVV10's least direct gap, at Γ, is allowed: its Kane energy 2|p|²/m is 1.19 eV, as a mean over polarisations (3.6 along a, 0.00 along b and 0.00 along c).", "Some polarisation reaches 1 per μm at 4.14 eV, and at 4.59 eV all of them do, a spread of 0.44 eV. By axis, it is first reached at 4.14 eV along a, 4.59 eV along b and 4.58 eV along c.", "Up to 11 eV, the mean ε₂, smoothed by 0.1 eV, has a peak of 11 at 5.9 eV.", "Spin–orbit coupling, which is left out, narrows the least direct gap by 0.62 eV, and may move the onsets by as much.", "The remaining notes are on the crystal's structure and ground state.", "The crystal's relaxation began in space group P2_1/c with 24 atoms in the primitive cell, and ended within 0.03 Å of the higher symmetry of space group Pnma.", "The crystal lies 16 meV per atom above another structure of this formula, a measured one (COD 9009195) in space group Pnma too but with its atoms arranged differently."]}, "run_times": {"this_property": ["HSE06 single point with band energies (12 atoms, 20 k-points, bands at 7 k-points): 19 s on 16 vCPUs (AMD EPYC).", "r²SCAN+rVV10 single point with independent-particle optics (12 atoms, 60 k-points, 30-point k-mesh for the optics, 113 bands, k·p interpolation between the k-points): 76 s on 4 vCPUs (AMD EPYC).", "r²SCAN+rVV10 single point with independent-particle optics (12 atoms, 60 k-points, 1 k-point for the optics, 29 empty bands): 24 s on 4 vCPUs (AMD EPYC).", "Together these used 12 vCPU-minutes."]}}